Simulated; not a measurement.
{"formula": "V2O5", "space_group": "Pmmn", "property": "relaxed structure and ground state", "method": {"name": "PBEsol", "program": "VASP 6.6.1", "in_general": "The crystal is relaxed with density functional theory in VASP, a plane-wave PAW code, using PBEsol, a GGA functional, with spin. DFT starts from a learned potential's guess (PET-MAD or PET-OMat) where that lies near the starting structure, and from the starting structure too where the guess goes far. A few collinear magnetic orders are tried wherever a moment survives, and the relaxation keeps the starting symmetry unless such an order lowers it. All this is at 0 K, for perfectly ordered crystals, without zero-point energy, spin–orbit coupling, a Hubbard U or long-range dispersion forces. VASP gives the energies, forces and stresses, and our own optimiser moves the atoms and the cell, with the stress corrected for the finite cutoff."}, "structure": {"origin_choice": 2, "cell": {"a": 3.539, "b": 11.515, "c": 4.373}, "sites": [["V", "4e", 0.25, 0.1014, 0.1125], ["O", "2a", 0.25, 0.25, 1.0064], ["O", "4e", 0.25, 0.1037, 0.4735], ["O", "4e", 0.25, 0.5685, 0.9938]], "relaxed_in": "PBEsol", "starting_structure": "a measured one from the Crystallography Open Database", "before_relaxation": {"space_group": "Pmmn", "origin_choice": 2, "cell": {"a": 3.564, "b": 11.512, "c": 4.368}, "sites": [["V", "4e", 0.25, 0.1012, 0.1083], ["O", "2a", 0.25, 0.25, 0.999], ["O", "4e", 0.25, 0.1043, 0.469], ["O", "4e", 0.25, 0.5689, 0.997]]}}, "values": {"volume_Å3_per_atom": 12.73, "density_g_per_cm3": 3.39, "formation_energy_eV_per_atom": -2.328, "band_gap_eV": 1.82, "least_direct_gap_eV": 2.08, "magnetic_order": "none"}, "measured": ["Measured at 292 K: a = 3.564 Å, b = 11.512 Å and c = 4.368 Å (Enjalbert and Galy, Acta Crystallographica C, 1986; COD 2020756). The relaxed volume is 0.6% smaller. In the measured cell, the relaxed fractional coordinates put every atom within 0.04 Å of its measured place."], "notes_on_the_results": {"notes": ["Relaxed V₂O₅: space group Pmmn, 14 atoms in the primitive cell, 12.73 Å³ per atom, 3.39 g/cm³", "Neighbours: V has 5 O (1 at 1.58 and 4 at 1.77 to 2.02 Å) [distorted VO₅ square pyramid]. O1 has 2 V at 1.77 Å (150° apart). O2 has 1 V at 1.58 Å. O3 has 3 V (2 at 1.87 and 1 at 2.02 Å). The shortest V–V distance is 3.09 Å.", "The strongest bonds, judged by their lengths, form layers, and the shortest contact between those is V–O at 2.79 Å. The longer bonds between the layers would make it count as three-dimensional if all were about 0.1 Å shorter, so calling it layered says little about how firmly the layers hold.", "Formation energy: −2.328 eV per atom, from bcc V (space group Im-3m) and O₂ molecules.", "Magnetism: no moments survive from a start with parallel spins.", "Band gap (PBEsol): 1.82 eV, indirect, from a point near k = (0.45, 0, 0.5) to Γ. The least direct gap is 2.08 eV, at the zone-boundary point k = (0, 0, 0.5). Here k is in the reciprocal axes of the conventional cell."]}, "run_times": {"this_calculation": ["VASP, PBEsol single point (14 atoms, 24 k-points, spin-polarised, light settings): 64 s on 16 vCPUs (AMD EPYC).", "The learned potential PET-OMat, finite-difference Hessian to precondition DFT's relaxation, 3 runs (14 atoms): 9 to 11 s each on 4 vCPUs, summing to 29 s.", "VASP, PBEsol relaxation, 3 runs (14 atoms): from 3.0 min (32 k-points, 3 steps) to 6.6 min (24 k-points, 10 steps) on 16 vCPUs, summing to 13 min.", "VASP, PBEsol single point with band energies (14 atoms, 60 k-points, bands at 109 k-points): 3.9 min on 16 vCPUs (AMD EPYC).", "Together these used 4.8 vCPU-hours."]}}